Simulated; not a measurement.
{"formula": "Mg4Se3S", "space_group": "Pmn2_1", "property": "point defect", "of": {"defect": "interstitial H"}, "method": {"name": "r²SCAN+rVV10 supercell at one k-point, searched from several starting structures in PBEsol, corrected for its size, and set against HSE06's band edges", "program": "VASP 6.6.1, with our DFT code for the band edges and the permittivity, and pydefect 0.10.1 for the correction", "known_error": "Hydrogen's levels were 0.07 eV from measured ones on average in eight semiconductors, though in wide gaps it came out deep where a shallow state is also seen; formation energies were 0.5 eV off for Schottky and Frenkel pairs, nearly all in halides, and a like calculation of neutral oxygen vacancies was 0.8 eV off."}, "notes": ["Charges from +1 to −1 were calculated, in a supercell of 48 atoms whose images lie 9.8 Å apart. There, at one mean-value k-point, away from Γ, VASP relaxed eleven defect structures with PBEsol, and then, with r²SCAN+rVV10, the best at each charge that the defect held. A relaxation stops, often at its first step in the second functional, once it is predicted to gain under 4 meV more in the first or 8 meV in the second, and that gain is counted. One that runs out of steps may have up to 50 meV left. The size correction (after Kumagai and Oba) uses a static permittivity of 6.4 to 7.0 by axis.", "H₂ is taken as no richer than at 1000 K and 1 bar, and all else is at 0 K. Steam and hydrogen's other gaseous compounds are counted only as solids at 0 K, so in a crystal that hydrogen reduces easily the true formation energy is higher.", "Only its likeliest places were calculated, so a lower one may have been missed. Only the nearest neighbours are listed, so longer bonds may be left out. HSE06 often makes so wide a gap too narrow, by a few tenths of an eV or, in the widest, by over 2 eV, so levels may lie further from one edge or both than is given, and one just inside the true gap may be missed. The edges' error also passes into the formation energies of charged states, and of those with a shallow or localised carrier.", "The remaining notes are on the crystal's structure and ground state.", "The gap in r²SCAN+rVV10 is typically 20 to 30% too narrow, by our tests."], "caution": "The crystal's structure or ground state is in some doubt; see the notes after the results.", "values": {"host_band_gap_eV": 3.86, "stable_charges": [1, -1], "transition_levels": [{"charges": "+1/-1", "above_valence_band_eV": 2.07, "below_conduction_band_eV": 1.79}], "formation_energy_with_fermi_level_at_valence_band_top_eV": {"+1": 0.12, "0": 2.73, "-1": 4.26}, "formation_energy_with_fermi_level_in_mid_gap_eV": 2.05, "growth_for_these_energies": {"favours_the_defect": "most", "chemical_potentials_from_elements_at_0_K_eV": {"H": -0.71}, "in_equilibrium_with": ["H₂ gas at 1000 K and 1 bar"]}}, "structure": {"cell": {"a": 8.323, "b": 7.207, "c": 6.699}, "sites": [["Mg", "2a", 0, 0.1541, 0], ["Mg", "2a", 0, 0.8302, 0.4823], ["Mg", "4b", 0.2429, 0.6712, 0.0006], ["Se", "2a", 0, 0.163, 0.6161], ["Se", "4b", 0.2492, 0.3322, 0.1167], ["S", "2a", 0, 0.8316, 0.1162]], "relaxed_in": "r²SCAN+rVV10", "starting_structure": "a calculated one from the Alexandria database"}, "ground_state": {"method": "r²SCAN+rVV10", "program": "our DFT code", "energy_above_hull_meV_per_atom": 29, "magnetic_order": "none"}, "notes_on_the_results": {"notes": ["Aligned by the mean electrostatic potential, HSE06's valence-band top lies 0.36 eV below r²SCAN+rVV10's, and its conduction-band bottom 0.03 eV above r²SCAN+rVV10's, whose gap is 3.47 eV with the supercell's settings. Unless it is said below, a deep level stays put while those edges move, so its depth changes by that edge's shift.", "The level (+1/−1) takes more than one electron at once (negative U), and there the charge 0 lies 0.54 eV higher.", "At a charge of +1, it has 1 Se at 1.50 Å, and one Mg atom has moved 1.1 Å away from it. At a charge of −1, it has 3 Mg at 2.01 Å.", "The remaining notes are on the crystal's structure and ground state.", "Learned potentials relaxed some other structures of this formula and put them higher, and DFT didn't calculate them, so one may still be lower."]}, "run_times": {"this_property": ["Our DFT code, r²SCAN single point, 2 runs (16 atoms): 16 s (24 k-points) and 39 s (96 k-points) on 4 vCPUs (AMD EPYC).", "Our DFT code, r²SCAN single point with band energies (16 atoms, 24 k-points, bands at 72 k-points): 21 s on 16 vCPUs (AMD EPYC).", "Our DFT code, r²SCAN single point with band energies, 3 runs (16 atoms): from 16 s (24 k-points, bands at 5 k-points) to 25 s (54 k-points, bands at 4 k-points) on 4 vCPUs (AMD EPYC), summing to 60 s.", "Our DFT code, HSE06 single point (16 atoms, 3×3×3 k-mesh): 69 s on 16 vCPUs (AMD EPYC).", "Our DFT code, r²SCAN DFPT Γ-point phonons, permittivity and Born charges with their ground state (16 atoms, 24 k-points, further k-points of its own for the field's response): 83 s on 16 vCPUs (AMD EPYC).", "pydefect, finite-size charge corrections, 11 runs: 2 s each on 4 vCPUs, summing to 22 s.", "Its runs, timed or not, include those on the perfect crystal, and any on an element, but not those behind its hull of competing phases."]}}